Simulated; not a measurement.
{"formula": "TiAu3Zn5", "space_group": "P6_3/mcm", "property": "magnetic ground state among collinear orders", "method": {"name": "r²SCAN", "program": "dft", "known_error": "On metals with no moment on V to Ni or in an f shell in our tests, it told rightly whether a magnet has a net moment or is an antiferromagnet in 4 of 7, gave moments to 7 of 18 that have no magnetic order, and made weak magnets' moments several times too large. Its competing phases and elements may have used any of our builds. Put on one zero, their energies agreed within 0.13 meV per atom in nine of ten, but about one magnetic run in fifty ended in another state."}, "notes": ["The moments are spins alone, and a site's is that within a sphere whose radius is about 0.4 of its atom's shortest bond.", "The values with spin–orbit coupling rest on a further run, with no atom moved and the spins started along c. All the others leave it out."], "caution": "Some of these results are doubtful; see the notes after them.", "structure": {"cell": {"a": 7.714, "c": 5.435}, "sites": [["Ti", "2b", 0, 0, 0], ["Au", "6g", 0.3409, 0, 0.25], ["Zn", "4d", "1/3", "2/3", 0], ["Zn", "6g", 0.6731, 0, 0.25]], "relaxed_in": "r²SCAN", "starting_structure": "a calculated one from the Alexandria database"}, "values": {"magnetic_order": "antiferromagnetic", "kind_of_order_is_decided_in_this_method": true, "net_moment_μB_per_formula_unit": 0.0, "site_moments_μB": {"Ti": [0.64, -0.64]}, "with_spin_orbit": {"sizes_of_spin_moments_μB": {"Ti": 0.6}}, "without_it_on_the_same_k_points": {"sizes_of_spin_moments_μB": {"Ti": 0.62}}, "list_of_orders": [{"order": "the ground state's order (spins opposed in half of the Ti–Ti pairs at 2.71 Å and none at 7.72 Å)", "energy_meV_per_magnetic_atom": -12.1}, {"order": "spins opposed in half of the Ti–Ti pairs at 2.71 Å and 2/3 at 7.72 Å (0.4 μB on Ti)", "energy_meV_per_magnetic_atom": -5.5}, {"order": "no moments", "energy_meV_per_magnetic_atom": 0}, {"order": "parallel spins", "energy_meV_per_magnetic_atom": 28}]}, "ground_state": {"method": "r²SCAN", "program": "dft", "energy_above_hull_meV_per_atom": 20}, "notes_on_the_results": {"notes": ["By their coarse meshes of k-points, the list's energies can be several meV off.", "Spins are opposed in half of the Ti–Ti pairs at 2.72 Å. The spins form (001) layers 2.7 Å apart, two up and two down. Only some starts reach its moments, and DFT often gives such a metal moments that the real one lacks, so this one's may not be real.", "This is the lowest state found from nine collinear starts. The list's distances and energies, per Ti, are from rougher runs with fewer k-points, on the structure relaxed from parallel spins. With the two compared states relaxed and with the full k-points, this state lies 18.2 meV per Ti below the state without moments.", "In its magnetic order, a distortion shifts atoms by up to 0.03 Å, which is averaged out in the structure that is given."]}}